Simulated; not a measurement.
{"formula": "Sc2Zr8O19", "space_group": "P-4m2", "property": "Seebeck coefficient against doping and temperature", "of": {"carriers": "holes"}, "method": {"name": "Boltzmann equation at a constant relaxation time, on HSE06's bands with spin–orbit coupling, as our own script fitted them to its levels and r²SCAN's", "program": "The DFT code and BoltzTraP2 26.3.1", "known_error": "In our only tests with gaps over 1 eV in r²SCAN, on three oxides and TiCoSb, whose gaps reach 2.2 eV, it fell short of all 14 measured coefficients, typically by a third. Our checks add no k-points between the lines that a note describes, so a value can occasionally be off by several times what they show, above all where many bands cross near an edge, as in a supercell."}, "notes": ["Each mass is that of one parabolic band with as many holes and the same conductivity or Seebeck coefficient.", "The values without an axis are for grains of all orientations side by side.", "While one sign of carrier conducts, the coefficient depends on how the relaxation time changes with energy, and not on its length. The second set of values has scattering in proportion to the density of states, which in doped crystals missed measurements by more, nearly always falling short, and sometimes had the wrong sign.", "Doping only moves the Fermi level in the static crystal's bands, which is crude at 10²¹ per cm³. Phonon drag and polarons are left out, and whether the crystal can be so doped or so heated isn't calculated.", "The remaining notes are on the crystal's structure and ground state.", "The gap in r²SCAN is typically 20 to 30% too narrow, by our tests."], "caution": "Some of these results are doubtful; see the notes after them.", "structure": {"cell": {"a": 3.597, "c": 25.477}, "sites": [["Sc", "2g", 0, 0.5, 0.4479], ["Zr", "2g", 0, 0.5, 0.05], ["Zr", "2g", 0, 0.5, 0.2519], ["Zr", "2g", 0, 0.5, 0.6458], ["Zr", "2g", 0, 0.5, 0.8495], ["O", "1a", 0, 0, 0], ["O", "1b", 0.5, 0.5, 0], ["O", "1c", 0.5, 0.5, 0.5], ["O", "2e", 0, 0, 0.1048], ["O", "2e", 0, 0, 0.2091], ["O", "2e", 0, 0, 0.313], ["O", "2e", 0, 0, 0.4172], ["O", "2f", 0.5, 0.5, 0.0962], ["O", "2f", 0.5, 0.5, 0.1939], ["O", "2f", 0.5, 0.5, 0.2934], ["O", "2f", 0.5, 0.5, 0.3942]], "relaxed_in": "r²SCAN", "starting_structure": "a calculated one from the Alexandria database"}, "values": {"net_doping_per_cm3": [1e+18, 1e+19, 1e+20, 1e+21], "seebeck_coefficient_microvolt_per_K": {"300 K": [669, 471, 274, 97], "600 K": [748, 549, 352, 162], "900 K": [790, 592, 394, 197]}, "seebeck_coefficient_with_scattering_by_density_of_states_microvolt_per_K": {"300 K": [694, 496, 300, 104], "600 K": [755, 557, 358, 156], "900 K": [785, 586, 387, 185]}, "seebeck_coefficient_by_axis_microvolt_per_K": {"a": {"300 K": [708, 510, 312, 113], "600 K": [772, 574, 375, 174], "900 K": [804, 605, 406, 203]}, "c": {"300 K": [null, null, null, null], "600 K": [null, null, null, null], "900 K": [null, null, null, null]}}, "conductivity_over_relaxation_time_1e18_per_ohm_m_s": {"300 K": [0.0046, 0.046, 0.45, 4.2], "600 K": [0.0046, 0.046, 0.46, 5.0], "900 K": [0.0051, 0.051, 0.52, 5.6]}, "conductivity_over_relaxation_time_by_axis_1e18_per_ohm_m_s": {"a": {"300 K": [0.0043, 0.043, 0.44, 5.5], "600 K": [0.0056, 0.056, 0.57, 6.9], "900 K": [0.0068, 0.068, 0.69, 7.9]}, "c": {"300 K": [null, null, null, null], "600 K": [null, null, null, null], "900 K": [null, null, null, null]}}, "fermi_level_below_the_valence_band_top_eV": {"300 K": [-0.15, -0.09, -0.03, 0.07], "600 K": [-0.34, -0.22, -0.1, 0.06], "900 K": [-0.54, -0.36, -0.18, 0.04]}, "conductivity_mass_in_electron_masses": {"300 K": [6.1, 6.1, 6.3, 6.8], "600 K": [6.1, 6.1, 6.1, 5.6], "900 K": [5.5, 5.5, 5.5, 5.0]}, "seebeck_mass_in_electron_masses": {"300 K": [3.9, 3.9, 3.8, 3.5], "600 K": [3.6, 3.6, 3.6, 3.4], "900 K": [3.3, 3.3, 3.3, 3.1]}, "highest_power_factor_over_relaxation_time_1e10_W_per_m_K2_s": {"300 K": 4.3, "600 K": 13, "900 K": 22}, "doping_at_that_power_factor_per_cm3": {"300 K": 4e+20, "600 K": 1e+21, "900 K": 1e+21}, "seebeck_coefficient_at_that_power_factor_microvolt_per_K": {"300 K": 164, "600 K": 162, "900 K": 197}, "gap_of_these_bands_eV": 4.13}, "ground_state": {"method": "r²SCAN", "program": "dft", "energy_above_hull_meV_per_atom": 77, "magnetic_order": "none"}, "notes_on_the_results": {"notes": ["The holes are so heavy that they may hop rather than move in bands, which the calculation assumes.", "The bands are r²SCAN's, corrected by a fit to HSE06's own levels at 36 k-points. Near the edges the fit misses a point that is left out of it by about 1 meV, on average.", "The bands have a gap of 4.13 eV, against a gap of 3.05 eV in r²SCAN with spin–orbit coupling.", "The sums count the calculated bands' states within 1.2 eV of the band edges, with BoltzTraP2's limit on the Fermi function's argument (fd._FD_XMAX) set to 60. For the second set, our script finds the mean squared velocity at each energy in bins of 0.005 meV, on up to eight randomly shifted k-meshes.", "BoltzTraP2 interpolated the bands from 432 k-points that symmetry leaves distinct, and misses further points near the edges by about 3 meV. The crystal's lattice planes lie up to 25.5 Å apart, so each k-point near a band edge was put on a line of 16 across the zone, at right angles to those planes. As a check, the sums were repeated with lines of half as many, and with a Fourier series that is smoother from one line to the next, each time with other random shifts. That changes the given tables of Seebeck coefficients and conductivities by 5% or less, with a coefficient's size taken as at least 86 μV/K and at most 500. Any that it changes by over 5%, or doesn't give, is null, as is an axis's coefficient wherever its conductivity is. So is any mass or power factor that rests on one, or itself changes by over 10%, or whose best doping isn't settled.", "The highest power factor is sought among the dopings of 10¹⁷ to 10²¹ per cm³ that give the coefficient the carriers' own sign, and leave the Fermi level within 0.5 eV of the gap. At 600 and 900 K it is still rising at one of those limits."]}, "run_times": {"this_property": ["r²SCAN+SOC single point with band energies, 5 runs (29 atoms, 49 k-points): from 18 s (bands at 4 k-points) to 86 s (bands at 62 k-points) on 16 vCPUs (AMD EPYC), summing to 3.5 min.", "Gaussian-process model of a hybrid's correction to the bands, 3 runs: 1 to 2 s each on 4 vCPUs, summing to 5 s.", "HSE06+SOC single point with band energies, 5 runs (29 atoms, 25 k-points, bands at 6 k-points, light settings): 3.1 to 4.0 min each on 16 vCPUs, summing to 18 min.", "r²SCAN+SOC single point with band energies, 6 runs (29 atoms, 49 k-points): from 69 s (bands at 61 k-points) to 7.0 min (bands at 62 k-points) on 16 vCPUs (Intel Xeon), summing to 19 min.", "BoltzTraP2, band interpolation and Boltzmann transport, 3 runs (29 atoms, 40 bands): from 61 s (240 irreducible k-points) to 3.6 min (432 irreducible k-points) on 4 vCPUs (AMD EPYC), summing to 7.0 min.", "Together these used 11 vCPU-hours."]}}